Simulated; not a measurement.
{"formula": "Hf4VIr3", "space_group": "I4/mmm", "property": "orbital make-up of the electronic states", "method": {"name": "r²SCAN, with Löwdin's projections of the states", "program": "our DFT code", "known_error": "In our tests on 61 crystals, our DFT code and VASP agreed within 0.05 eV on a centre and 1 point on a share nine times in ten, but another choice of orbitals often changes a share by 10 to 60% of itself, and typically moves a centre by 0.1 eV, or by 0.3 for an early metal's d and 0.7 for a metal's p."}, "notes": ["Our DFT code projects the states on free atoms' orbitals, made orthogonal by Löwdin's method, and our own script averages over energy, so counts and shares are approximate.", "A shell's centre is the mean energy of the middle 80% of its filled states, over all its element's atoms, and its marks are the means around their 10% and 90% points. Its count includes its share of the bonds, so a formally empty shell has one too.", "Energies are from the Fermi level, and states are counted down to −12 eV, or −17 for Hf 5d and V 3d. A shell may have gaps between its marks, so its centre is a mean and needn't be a level. Weight in a distant band can pull a mark far out, and the centre too.", "Densities of states are of both spins, and are converged to about 5%, except beside narrow peaks and in dips. Those at the Fermi level are averaged over about 0.1 eV, so beside a steep edge they take in its tail.", "The rest of the states lies in shells that aren't named, such as most elements' outer s, or in no orbital, as between the atoms. Most metals' empty p shells aren't projected on, so their neighbours' counts and shares take in part of that weight.", "These states are calculated without spin–orbit coupling, which would split Hf 5d and Ir 5d.", "The remaining notes are on the crystal's structure and ground state.", "r²SCAN can give a metal moments that are too large, or that the real one lacks, and can choose the wrong order."], "caution": "The crystal's structure or ground state is in some doubt; see the notes after the results.", "values": {"filled_shells": {"Hf 5d": {"electrons_per_atom": 3.0, "centre_eV": -3.15, "lower_mark_eV": -5.4, "upper_mark_eV": -0.7}, "V 3d": {"electrons_per_atom": 4.0, "centre_eV": -1.29, "lower_mark_eV": -3.6, "upper_mark_eV": -0.2}, "Ir 5d": {"electrons_per_atom": 7.9, "centre_eV": -3.7, "lower_mark_eV": -5.2, "upper_mark_eV": -2.0}}, "states_at_the_fermi_level_per_eV_per_atom": 0.6, "mean_states_per_eV_per_atom_in_ranges_from_the_fermi_level": {"−1.5 to 0 eV": 0.68, "−0.3 to 0 eV": 0.76, "0 to 0.3 eV": 0.51, "0 to 1.5 eV": 0.87}, "shares_at_the_fermi_level_percent": {"Hf 5d": 37, "V 3d": 26, "Ir 5d": 23, "the rest": 14}, "states_at_the_fermi_level_per_eV_per_atom_of_its_element": {"Hf 5d": 0.44, "V 3d": 1.25, "Ir 5d": 0.36}}, "structure": {"cell": {"a": 4.649, "c": 12.805}, "sites": [["Hf", "8g", 0, 0.5, 0.1252], ["V", "2a", 0, 0, 0], ["Ir", "2b", 0, 0, 0.5], ["Ir", "4e", 0, 0, 0.248]], "relaxed_in": "r²SCAN", "starting_structure": "a calculated one from the Alexandria database"}, "ground_state": {"method": "r²SCAN", "program": "our DFT code", "energy_above_hull_meV_per_atom": 62, "magnetic_order": "ferromagnetic", "kind_of_order_is_decided_in_this_method": false}, "notes_on_the_results": {"notes": ["Within 1.5 eV of the Fermi level the density of states, per eV and atom and averaged over about 0.1 eV, is highest (1.09) at +1.45 eV. Within 1.5 eV of the Fermi level it is lowest (0.35) at −0.70 eV.", "The remaining notes are on the crystal's structure and ground state.", "The magnetic order is undecided, since the lowest states are too close to rank with confidence."]}, "run_times": {"this_property": ["Our DFT code, r²SCAN single point with density of states, 2 runs (8 atoms, 15×15×15 k-mesh for the density of states, spin-polarised): 48 s (8×8×8 k-mesh) and 81 s (12×12×12 k-mesh) on 16 vCPUs (AMD EPYC)."]}}